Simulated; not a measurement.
{"formula": "Fe3Pt12Zn", "space_group": "P4/mmm", "property": "magnetic ground state among collinear orders", "method": {"name": "r²SCAN", "program": "dft", "known_error": "On metals of V to Ni other than oxides and halides in our tests, it told rightly whether a magnet has a net moment or is an antiferromagnet in 82 of 96, made strong magnets' net moments 14% too large on average, and gave moments to 13 of 22 that have no magnetic order. Its competing phases and elements may have used any of our builds. Put on one zero, their energies agreed within 0.13 meV per atom in nine of ten, but about one magnetic run in fifty ended in another state."}, "notes": ["The moments are spins alone, and a site's is that within a sphere whose radius is about 0.4 of its atom's shortest bond.", "A label such as Fe1 counts that element's sites, in the structure's order.", "The values with spin–orbit coupling rest on a further run, with no atom moved and the spins started along c. All the others leave it out.", "Plain r²SCAN's moments in the antiferromagnetic metals that we tested were about right where the measured ones are large, but 1 to 2 μB too high where those are about 2 μB or less. Plain r²SCAN also gives moments, small or large, to many metals that have no magnetic order."], "caution": "Some of these results are doubtful; see the notes after them.", "structure": {"cell": {"a": 3.882, "c": 15.567}, "sites": [["Fe", "1a", 0, 0, 0], ["Fe", "2g", 0, 0, 0.2517], ["Pt", "1c", 0.5, 0.5, 0], ["Pt", "1d", 0.5, 0.5, 0.5], ["Pt", "2h", 0.5, 0.5, 0.2491], ["Pt", "4i", 0, 0.5, 0.1246], ["Pt", "4i", 0, 0.5, 0.3736], ["Zn", "1b", 0, 0, 0.5]], "relaxed_in": "r²SCAN", "starting_structure": "a calculated one from the Alexandria database"}, "values": {"magnetic_order": "antiferromagnetic", "kind_of_order_is_decided_in_this_method": true, "net_moment_μB_per_formula_unit": 0.0, "site_moments_μB": {"Fe1": [3.59, -3.59], "Fe2": [3.59, -3.59], "Pt5": [0.11, -0.11, 0.0]}, "with_spin_orbit": {"sizes_of_spin_moments_μB": {"Fe": 3.57}}, "without_it_on_the_same_k_points": {"sizes_of_spin_moments_μB": {"Fe": 3.59}}, "list_of_orders": [{"order": "the ground state's order (spins opposed in half of the Fe1–Fe1 pairs at 3.89 Å, all of the Fe1–Fe2 pairs at 3.92 Å and all of the Fe2–Fe2 pairs at 7.67 Å)", "energy_meV_per_magnetic_atom": -14.7}, {"order": "spins opposed in half of the Fe1–Fe1 pairs at 3.89 Å, all of the Fe1–Fe2 pairs at 3.92 Å and none of the Fe2–Fe2 pairs at 7.67 Å", "energy_meV_per_magnetic_atom": -11.9}, {"order": "spins opposed in half of the Fe1–Fe1 pairs at 3.89 Å, none of the Fe1–Fe2 pairs at 3.92 Å and all of the Fe2–Fe2 pairs at 7.67 Å", "energy_meV_per_magnetic_atom": -11.0}, {"order": "parallel spins", "energy_meV_per_magnetic_atom": 0}, {"order": "spins opposed in all of the Fe1–Fe1 pairs at 3.89 Å, none of the Fe1–Fe2 pairs at 3.92 Å and none of the Fe2–Fe2 pairs at 7.67 Å", "energy_meV_per_magnetic_atom": 1.6}]}, "ground_state": {"method": "r²SCAN", "program": "dft", "energy_above_hull_meV_per_atom": 0}, "notes_on_the_results": {"notes": ["By their coarse meshes of k-points, the list's energies can be several meV off.", "Spins are opposed in half of the Fe1–Fe1 pairs at 3.88 Å and in half of the Fe2–Fe2 pairs at 3.88 Å. The spins form alternating (101) layers, 0.9 to 1.9 Å apart.", "This is the lowest state found from 15 collinear starts. The list's distances and energies, per Fe, are from rougher runs with fewer k-points, on the structure relaxed from parallel spins. With the two compared states relaxed and with the full k-points, this state lies 13.8 meV per Fe below parallel spins. The list leaves out further states, from −7.9 up."]}}